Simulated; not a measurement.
{"formula": "Ti12ZnAl3", "space_group": "P4/mmm", "property": "electric field gradients and quadrupole couplings", "method": {"name": "r²SCAN", "program": "dft", "known_error": "In our tests on 74 crystals, none a known magnet or with a U, 83 quadrupole couplings lay typically 10% from the measured ones, but small ones can be far off, and in four salts with nearly degenerate d orbitals Fe's Mössbauer splittings were mostly 1.6 to 3 times too large."}, "notes": ["The gradients are for atoms at rest. Vzz is the tensor's principal value of largest size. A coupling is the size of eQVzz/h, for the isotope's tabulated quadrupole moment Q (Stone, IAEA, INDC(NDS)-0833, 2021). A site's number counts its element's sites in the structure's order.", "The gradients are those of the magnetic state, whose order, uneven filling of the orbitals or slight distortion can give a site a gradient or an asymmetry that the structure's symmetry forbids. Where it makes a site's atoms differ, the largest is given. An NQR line leaves out the hyperfine field of that order, which would split it."], "caution": "Some of these results are doubtful; see the notes after them.", "structure": {"cell": {"a": 4.048, "c": 16.091}, "sites": [["Ti", "1a", 0, 0, 0], ["Ti", "1b", 0, 0, 0.5], ["Ti", "2g", 0, 0, 0.2476], ["Ti", "4i", 0, 0.5, 0.1241], ["Ti", "4i", 0, 0.5, 0.3746], ["Zn", "1c", 0.5, 0.5, 0], ["Al", "1d", 0.5, 0.5, 0.5], ["Al", "2h", 0.5, 0.5, 0.2485]], "relaxed_in": "r²SCAN", "starting_structure": "a calculated one from the Alexandria database"}, "values": {"sites": {"Ti1": {"Vzz_1e21_V_per_m2": -1.03, "asymmetry": 0.0, "isotope": "49Ti", "quadrupole_coupling_size_MHz": 6.14, "highest_NQR_line_MHz": 1.32}, "Ti2": {"Vzz_1e21_V_per_m2": -2.04, "asymmetry": 0.0, "isotope": "49Ti", "quadrupole_coupling_size_MHz": 12.2, "highest_NQR_line_MHz": 2.61}, "Ti3": {"Vzz_1e21_V_per_m2": -1.97, "asymmetry": 0.0, "isotope": "49Ti", "quadrupole_coupling_size_MHz": 11.8, "highest_NQR_line_MHz": 2.52}, "Ti4": {"Vzz_1e21_V_per_m2": -1.48, "asymmetry": 0.45, "isotope": "49Ti", "quadrupole_coupling_size_MHz": 8.86, "highest_NQR_line_MHz": 1.86}, "Ti5": {"Vzz_1e21_V_per_m2": -1.81, "asymmetry": 0.37, "isotope": "49Ti", "quadrupole_coupling_size_MHz": 10.8, "highest_NQR_line_MHz": 2.28}, "Zn": {"Vzz_1e21_V_per_m2": 0.09, "asymmetry": 0.0, "isotope": "67Zn", "quadrupole_coupling_size_MHz": 0.255, "highest_NQR_line_MHz": 0.077}, "Al1": {"Vzz_1e21_V_per_m2": -0.16, "asymmetry": 0.0, "Vzz_axis": "along c", "isotope": "27Al", "quadrupole_coupling_size_MHz": 0.551, "highest_NQR_line_MHz": 0.165}, "Al2": {"Vzz_1e21_V_per_m2": -0.21, "asymmetry": 0.0, "Vzz_axis": "along c", "isotope": "27Al", "quadrupole_coupling_size_MHz": 0.76, "highest_NQR_line_MHz": 0.228}}}, "ground_state": {"method": "r²SCAN", "program": "dft", "energy_above_hull_meV_per_atom": 23, "magnetic_order": "antiferromagnetic"}, "notes_on_the_results": {"notes": ["By Löwdin's projections, Al1's p orbital along the axis of Vzz holds 0.94 electrons, and the two across it 0.93 each on average; Al2's p orbital along the axis of Vzz holds 0.97 electrons, and the two across it 0.94 each on average. These counts move charge from anions to cations, so they compare only between sites with like neighbours, and to about 0.03 electron. In our tests an imbalance of under 0.2 electron followed the gradient poorly.", "At Ti1, Ti2, Ti3, Ti4, Ti5 and Zn, a coarser mesh of k-points may change the gradient by up to a quarter, or by 0.04 × 10²¹ V/m² where it is small.", "The remaining notes are on the crystal's structure and ground state.", "DFT often gives a metal weak moments that the real one lacks, so this one's may not be real."]}, "run_times": {"this_property": ["r²SCAN single point with electric field gradients, 2 runs (16 atoms, spin-polarised): 63 s (324 k-points) and 1.8 min (726 k-points) on 16 vCPUs (AMD EPYC).", "r²SCAN single point (16 atoms, 864 k-points, spin-polarised): 3.0 min on 16 vCPUs (AMD EPYC).", "Together these used 94 vCPU-minutes."]}}